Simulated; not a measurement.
{"formula": "Mg2Al3TiS8", "space_group": "R-3m", "property": "orbital make-up of the electronic states", "method": {"name": "r²SCAN, with Löwdin's projections of the states", "program": "our DFT code", "known_error": "In our tests on 61 crystals, our DFT code and VASP agreed within 0.05 eV on a centre and 1 point on a share nine times in ten, but another choice of orbitals often changes a share by 10 to 60% of itself, and typically moves a centre by 0.1 eV, or by 0.3 for an early metal's d and 0.7 for a metal's p."}, "notes": ["Our DFT code projects the states on free atoms' orbitals, made orthogonal by Löwdin's method, and our own script averages over energy, so counts and shares are approximate.", "A shell's centre is the mean energy of the middle 80% of its filled states, over all its element's atoms, and its marks are the means around their 10% and 90% points. Its count includes its share of the bonds, so a formally empty shell has one too.", "Energies are from the valence-band top, and states are counted down to −17 eV. A shell may have gaps between its marks, so its centre is a mean and needn't be a level. Weight in a distant band can pull a mark far out, and the centre too.", "The shares of the highest filled and the lowest empty state are means over any states that are degenerate with them. Those within 0.3 eV can differ, since a flatter band nearby can outweigh that state.", "The rest of the states lies in shells that aren't named, such as most elements' outer s, or in no orbital, as between the atoms. Most metals' empty p shells aren't projected on, so their neighbours' counts and shares take in part of that weight.", "The remaining notes are on the crystal's structure and ground state.", "r²SCAN can choose the wrong magnetic order, or give one to a crystal that really has none."], "caution": "The crystal's structure or ground state is in some doubt; see the notes after the results.", "values": {"filled_shells": {"Al 3p": {"electrons_per_atom": 1.7, "centre_eV": null, "lower_mark_eV": null, "upper_mark_eV": -3.1}, "Ti 3d": {"electrons_per_atom": 2.5, "centre_eV": -2.5, "lower_mark_eV": -7.5, "upper_mark_eV": 0.0}, "S 3p": {"electrons_per_atom": 4.9, "centre_eV": -3.64, "lower_mark_eV": -6.1, "upper_mark_eV": -2.1}}, "shares_within_0.3_eV_of_the_valence_band_top_percent": {"Ti 3d": 82, "S 3p": 10, "Al 3p": 1, "the rest": 7}, "shares_within_0.3_eV_of_the_conduction_band_bottom_percent": {"Ti 3d": 82, "S 3p": 7, "Al 3p": 1, "the rest": 11}, "shares_of_the_highest_filled_state_percent": {"Ti 3d": 82, "S 3p": 12, "Al 3p": 1, "the rest": 5}, "shares_of_the_lowest_empty_state_percent": {"Ti 3d": 77, "S 3p": 7, "the rest": 15}}, "structure": {"cell": {"a": 7.232, "c": 17.81}, "sites": [["Mg", "6c", 0, 0, 0.3745], ["Al", "9d", 0.5, 0, 0.5], ["Ti", "3a", 0, 0, 0], ["S", "6c", 0, 0, 0.2376], ["S", "18h", 0.1532, 0.8468, 0.0894]], "relaxed_in": "r²SCAN", "starting_structure": "a calculated one from the Materials Project"}, "ground_state": {"method": "r²SCAN", "program": "our DFT code", "energy_above_hull_meV_per_atom": 48, "magnetic_order": "antiferromagnetic"}, "notes_on_the_results": {"notes": ["Part of Al 3p lies far down, among the s bands, which pull its lower mark down to −14.1 eV, and can pull its centre too, which comes out at −8.07 eV, so neither is given as a value.", "The remaining notes are on the crystal's structure and ground state.", "In its magnetic order, a distortion strains the crystal by up to 0.5% and shifts atoms by up to 0.03 Å, which is averaged out in the structure that is given.", "Without a U, the gap in r²SCAN of a compound with moments on an open d shell can be several times too narrow."]}, "run_times": {"this_property": ["Our DFT code, r²SCAN single point with density of states (28 atoms, 48 k-points, 384-point k-mesh for the density of states, spin-polarised): 82 s on 16 vCPUs (AMD EPYC)."]}}